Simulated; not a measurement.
{"formula": "BaTiO3", "space_group": "Pm-3m", "property": "spin–orbit splittings at the band edges", "method": {"name": "r²SCAN with spin–orbit coupling", "program": "dft", "known_error": "In our tests on 11 semiconductors with no atom heavier than tellurium, r²SCAN's split-off energies were typically 5% under the measured ones (in Carrier and Wei, arXiv:cond-mat/0403409), while its gaps are usually too narrow, and its spin splittings have had only one test against measurement (Sakano et al., arXiv:1205.3005)."}, "notes": ["The bands, and so the gap, were made self-consistent with spin–orbit coupling, with no atom moved.", "The crystal has an inversion, which with time reversal keeps every level twofold, so no band's spins are split.", "The remaining notes are on the crystal's structure and ground state.", "A measured crystal that otherwise matches it is reported with a distortion to a lower symmetry, which the calculated one lacks.", "The crystal lies 9 meV per atom above another structure of this formula, a measured one (COD 9016624) in space group R3m.", "A real form can lie above another if it is made at high pressure or temperature. DFT can also misrank two forms, as r²SCAN puts rutile above anatase, and hcp Co above bcc.", "The gap in r²SCAN is typically 20 to 30% too narrow, by our tests."], "structure": {"cell": {"a": 3.994}, "sites": [["Ba", "1a", 0, 0, 0], ["Ti", "1b", 0.5, 0.5, 0.5], ["O", "3c", 0, 0.5, 0.5]], "relaxed_in": "r²SCAN", "starting_structure": "a guess, made by putting other elements into a known structure and scaling its cell"}, "values": {"r²SCAN_gap_without_the_coupling_eV": 2.17, "r²SCAN_gap_with_the_coupling_eV": 2.16, "valence_top_at": "R", "conduction_bottom_at": "Γ", "valence_split_off_energy_eV": 0.018, "valence_spin_splitting_meV": 0, "valence_spin_splitting_coefficient_α_eV_Å": 0, "conduction_split_off_energy_eV": 0.032, "conduction_spin_splitting_meV": 0, "conduction_spin_splitting_coefficient_α_eV_Å": 0}, "measured": ["The measured band gap is 3.2 eV, at an unstated temperature, on a bulk sample, for the crystal whose published structure has space group P4mm (quoted by Rault et al., arXiv:1302.4603, 2013).", "A measured gap includes the effects of vibrations and of spin–orbit coupling, which usually narrow it, and an optical one is lower again by the exciton's binding. Where the gap is indirect, a value that isn't said to be direct or indirect may be the lowest direct gap.", "Measured: band gap 3.41 eV (thermal gap from high-temperature equilibrium conductivity (above 600 C), conductivity minimum vs PO2)."], "ground_state": {"method": "r²SCAN", "program": "dft", "energy_above_hull_meV_per_atom": 9, "magnetic_order": "none"}, "notes_on_the_results": {"notes": ["Without the coupling, the valence edge at R is a threefold level. With it, the edge there is fourfold, counting spins, and a twofold level lies 18 meV lower, which is the split-off energy.", "Without the coupling, the conduction edge at Γ is a threefold level. With it, the edge there is fourfold, counting spins, and a twofold level lies 32 meV higher, which is the split-off energy.", "The remaining notes are on the crystal's structure and ground state.", "The crystal's relaxation began in space group I4/mcm with 10 atoms in the primitive cell, and ended within 0.03 Å of the higher symmetry of space group Pm-3m."]}, "run_times": {"this_property": ["r²SCAN+SOC single point with band energies (5 atoms, 128 k-points, with a search for the band edges over many further k-points): 9 s on 4 vCPUs (AMD EPYC)."]}}